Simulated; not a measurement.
{"formula": "IrPd3Ge4", "space_group": "Pm", "property": "Bader charges", "method": {"name": "r²SCAN, with Bader's analysis of the density", "program": "our DFT code", "known_error": "In our tests on over 100 crystals, our DFT code's and VASP's mean charges of an element differed by 0.01 e in the median, and by about 0.3 e at most, in perchlorates, where our DFT code's match a calculation with all the electrons."}, "notes": ["Sites are numbered by element in the order of the structure's list, and are given only where an element's atoms differ by 0.05 e or more.", "A Bader charge is not an oxidation state: in a salt it's usually smaller, and in an alloy it also counts how the atoms share the space.", "Our own script averages the atoms' charges, and gives any maximum of the density on a bond between two like atoms of a non-metal or metalloid to those atoms.", "Electrons between the atoms, as in an electride, count as an atom's unless the density has a maximum there.", "The values leave out spin–orbit coupling."], "values": {"mean_charges_e": {"Ir": -0.72, "Pd": -0.34, "Ge": 0.43}, "charges_of_unlike_sites_e": {"Pd1": -0.32, "Pd2": -0.37, "Pd3": -0.33, "Ge1": 0.42, "Ge2": 0.42, "Ge3": 0.47, "Ge4": 0.43}, "mean_basin_volumes_Å3": {"Ir": 19.1, "Pd": 16.8, "Ge": 14.5}}, "structure": {"cell": {"a": 5.708, "b": 3.573, "c": 6.258, "beta": 90.2}, "sites": [["Ir", "1a", 0, 0, 0], ["Pd", "1a", 0.4972, 0, 0.1191], ["Pd", "1b", 0.0032, 0.5, 0.6126], ["Pd", "1b", 0.5013, 0.5, 0.5036], ["Ge", "1a", 0.3123, 0, 0.7333], ["Ge", "1a", 0.8196, 0, 0.3821], ["Ge", "1b", 0.1796, 0.5, 0.225], ["Ge", "1b", 0.7007, 0.5, 0.8937]], "relaxed_in": "r²SCAN", "starting_structure": "a calculated one from the Open Quantum Materials Database"}, "ground_state": {"method": "r²SCAN", "program": "our DFT code", "energy_above_hull_meV_per_atom": 0, "magnetic_order": "none"}, "run_times": {"this_property": ["Our DFT code, r²SCAN single point with Bader charges (8 atoms, 672 k-points): 26 s on 16 vCPUs (AMD EPYC)."]}}